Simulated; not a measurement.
{"property": "formation energy and charge levels of a defect in a 2D semiconductor or insulator", "host": "monolayer InSe (GaSe type)", "formula": "InSe", "defect": "Pt on a site of In", "symbol": "Pt_In", "series": ["Atoms on a site of In, in monolayer InSe, with what is put in changing", "Monolayers with Pt on the site of a cation, with the host changing"], "method": "Plane-wave PAW DFT in our DFT code, on a free-standing monolayer that repeats only in its plane, with no symmetry and no vibrations. r²SCAN+rVV10 made 99 rough relaxations in a cell of 36 sites at one k-point, from different sites, remade bonds, random moves and net spins, and from the lowest neutral shapes among 120 relaxations in a learned potential. The search had no starts from the learned potential PET-MAD. In 3,051 other cases its starts gave a neutral form over 0.1 eV (4% of a typical gap) below the other first starts' in 1.0%, and such a form of another defect in 2.4%. That test covered only neutral states. r²SCAN+rVV10 relaxed the lowest few at each charge in the main cell of 144 sites at Γ, and HSE06, which has no dispersion here, relaxed the lowest few of those, and each charge's shape at the next. r²SCAN+rVV10 also tried HSE06's lowest. rev-vdW-DF2 relaxed only r²SCAN+rVV10's lowest, or failing that HSE06's. Each of these three functionals has its own lattice, which is held. Forces were brought under 0.025 eV/Å. The charges from −2 to +2 were tried. The screened hybrid is a single point on HSE06's structure. It is r²SCAN with a share of exact exchange that follows the sheet's calculated screening, from 14% at short range to 100% at long range. Spin–orbit coupling is only in the values that name it, which are single points with any moment along the normal. Each listed charge's lowest state in the main cell was tested by our DFT code's search for lower electronic states. A charged cell is corrected to a lone defect by our own form of the dielectric-slab correction (after Komsa and others, Phys. Rev. X 4, 031044), with r²SCAN+rVV10's static polarisabilities and the far atoms' potentials.", "lab_check_and_known_error": "This kind missed its lab check for levels, sites and ionisation energies, and passed it for the type of doping. The levels were measured by tunnelling in Mo and W dichalcogenides on substrates, while these sheets are free, and are themselves uncertain by 0.1 to 0.35 eV. With spin–orbit shifts added, HSE06's one-electron levels missed 21 measured depths by 0.30 eV on average (14% of the gap, against a mark of 10%), mostly by being shallower, and ordered 87% of clearly different pairs rightly. Its charge transition levels missed 12 by 0.29 eV (15%), the screened hybrid's by 0.27 (14%), and both ordered only 55% rightly. HSE06 had the measured type of doping in 24 of 26 cases, and the site, shape or spin in 10 of 14, some of them measured on thicker crystals, and two hosts' ionisation energies missed by 3% on average. Before doubtful measurements were set aside those were 25 of 29, 10 of 15 and, for three hosts, 6%. No formation energy was checked against a measurement. In r²SCAN+rVV10, and mostly in Mo and W dichalcogenides, a cell about twice as large moved formation energies and levels by 0.02 eV on average (under 1% of the mean energy or gap), though a shallow carrier's can move by 0.2. In that functional VASP repeated 49 formation energies to 0.02 eV on average (0.7% of their mean size), and 99 levels to under 0.01 eV (0.3% of the gap). In 59 cases from across this kind, a search with three times the starts found an HSE06 state that was over 0.1 eV lower (4% of a typical gap) at 10 of 195 charges, by up to 0.85 eV, though at none in a Mo or W dichalcogenide.", "definitions": "A defect counts as named while its guests stay near their sites and no other atom leaves its own by most of a bond. Other defects of the same atoms, such as swaps, weren't searched in full. Charge transition levels are thermodynamic, between the lowest shapes and spins found at each charge, and include the weakly screened energy of charging a sheet in vacuum. Of the band gaps, only the screened hybrid's and G₀W₀'s have that energy too, so a level just beyond another method's edge (a negative depth) can be inside a free sheet's gap. The screened hybrid's depths can be a few tenths of an eV too large, as its gap is mostly wider than G₀W₀'s and lacks spin–orbit coupling. A substrate or a dielectric would narrow the gap, and make donors and acceptors shallower. A carrier spreads over the cell if its mean weight on the outer half of the atoms is over 60% of that on all. A charge that is only such a carrier isn't counted, and a method that doesn't hold a charge has no value for its levels. A defect that is positive at mid-gap acts as a donor, and one that is negative as an acceptor, while a neutral one may still be a deep trap. There two charges are given where a level lies within 0.1 eV, and a neutral defect's spread carrier counts as given up. The screening length is 2π times the in-plane polarisability. One-electron levels are Kohn–Sham eigenvalues above that method's valence band, aligned by the far atoms with no charge correction. They're among the ten bands on either side of the last filled one, less those that spread over the cell. Without spin or spin–orbit coupling each holds two electrons. HSE06's solid reservoirs have r²SCAN+rVV10's cells, which are scaled to its own minimum unless they hold layers, chains or molecules. In a limit that is rich in one of the host's elements, the monolayer sets the other's, and no further compound is considered. A method in which the monolayer is unstable against its elements has no such limits. Heights count from the bent sheet, and nearest atoms are in Å from the defect's middle, with z along the normal. Moments are Hirshfeld's. A small v is a vacancy.", "notes": ["HSE06 suits metals poorly, so its formation energies that rest on metallic Pt are less sure, though the levels don't rest on that. In HSE06, r²SCAN+rVV10 and rev-vdW-DF2 that metal has a cohesion of about 4.9, 6.1 and 5.9 eV an atom.", "At the charge +2, r²SCAN+rVV10 didn't hold a further hole at the defect.", "In HSE06 the charge +1 is stable over less than 0.15 eV, which is within the method's error."], "host_values": {"lattice_constants_Å": {"HSE06": [4.039], "r²SCAN+rVV10": [4.007], "rev-vdW-DF2": [4.049]}, "bonds_in_HSE06_Å": {"In–Se": [2.65], "In–In": [2.8]}, "band_gap_eV": {"HSE06": 2.27, "screened hybrid": 3.18, "r²SCAN+rVV10": 2.07, "rev-vdW-DF2": 1.46, "r²SCAN+rVV10 with spin–orbit coupling": 2.05, "G₀W₀ from r²SCAN, on HSE06's structure": 3.02}, "valence_band_from_the_vacuum_eV": {"HSE06": -6.43, "screened hybrid": -6.95, "r²SCAN+rVV10": -6.27, "rev-vdW-DF2": -6.16, "r²SCAN+rVV10 with spin–orbit coupling": -6.24}, "static_screening_length_in_r²SCAN+rVV10_Å": 40.1, "carriers_trapped_by_the_perfect_sheet": {"about": "In the same cells and methods, the sheet with no defect was searched for a pair of holes or of electrons that traps itself, from joined atoms and broken bonds, and in HSE06 for a single carrier, from a few distortions. A positive depth means that they are lower trapped than in the band, and a negative one that the state is metastable. No barrier to trapping was calculated, and none of this was checked against a measurement.", "states": [{"carriers": "a hole", "structure_in_HSE06": "No bond is made or broken. The largest moment is 0.09 μB, on Se.", "transition": "(+1/0)", "above_the_valence_band_eV": {"HSE06": -0.24, "screened hybrid": 0.2}}, {"carriers": "two holes", "structure_in_HSE06": "One In lies 1.09 Å outwards from a site of In, with 3 Se at 2.52 Å. One In lies 1.09 Å outwards from a site of In, with 3 Se at 2.52 Å. Those two sites are 2.80 Å apart, one above the other.", "transition": "(+2/0)", "above_the_valence_band_eV": {"HSE06": -0.41, "screened hybrid": -0.05, "r²SCAN+rVV10": -0.74}}]}, "formation_energy_eV_per_formula_unit": {"HSE06": -1.29, "r²SCAN+rVV10": -1.2, "rev-vdW-DF2": -0.89}}, "formation_energy_when_neutral_eV": {"from fcc Pt and solid In (I4/mmm)": {"HSE06": 2.0, "r²SCAN+rVV10": 2.36, "rev-vdW-DF2": 2.08}, "on the two limits": "They are lower bounds, since a guest's own compounds with the host's elements may form first, which can raise them by several eV.", "In-rich, with Pt from fcc Pt": {"HSE06": 2.0, "r²SCAN+rVV10": 2.36, "rev-vdW-DF2": 2.08}, "Se-rich, with Pt from fcc Pt": {"HSE06": 0.71, "r²SCAN+rVV10": 1.16, "rev-vdW-DF2": 1.2}}, "charge_with_the_Fermi_level_at_mid_gap": {"HSE06": "0", "screened hybrid": "0", "r²SCAN+rVV10": "0", "rev-vdW-DF2": "0"}, "charges_stable_within_the_gap": {"HSE06": [1, 0, -1], "screened hybrid": [1, 0, -1]}, "charge_transition_levels": [{"transition": "(+1/0)", "from_the_vacuum_eV": {"HSE06": -6.34, "screened hybrid": -6.47, "r²SCAN+rVV10": -6.28, "rev-vdW-DF2": -6.15, "r²SCAN+rVV10 with spin–orbit coupling": -6.26}, "above_the_valence_band_eV": {"HSE06": 0.1, "screened hybrid": 0.48, "r²SCAN+rVV10": -0.01, "rev-vdW-DF2": 0.01, "r²SCAN+rVV10 with spin–orbit coupling": -0.02}, "below_the_conduction_band_eV": {"HSE06": 2.17, "screened hybrid": 2.7, "r²SCAN+rVV10": 2.08, "rev-vdW-DF2": 1.46, "r²SCAN+rVV10 with spin–orbit coupling": 2.06}}, {"transition": "(0/-1)", "from_the_vacuum_eV": {"HSE06": -4.86, "screened hybrid": -4.9, "r²SCAN+rVV10": -4.8, "rev-vdW-DF2": -4.91, "r²SCAN+rVV10 with spin–orbit coupling": -4.77}, "above_the_valence_band_eV": {"HSE06": 1.58, "screened hybrid": 2.05, "r²SCAN+rVV10": 1.47, "rev-vdW-DF2": 1.25, "r²SCAN+rVV10 with spin–orbit coupling": 1.47}, "below_the_conduction_band_eV": {"HSE06": 0.69, "screened hybrid": 1.13, "r²SCAN+rVV10": 0.61, "rev-vdW-DF2": 0.22, "r²SCAN+rVV10 with spin–orbit coupling": 0.58}}, {"transition": "(-1/-2)", "from_the_vacuum_eV": {"HSE06": -3.62, "screened hybrid": -3.68, "r²SCAN+rVV10": -3.73, "rev-vdW-DF2": -3.81, "r²SCAN+rVV10 with spin–orbit coupling": -3.74}, "above_the_valence_band_eV": {"HSE06": 2.82, "screened hybrid": 3.27, "r²SCAN+rVV10": 2.54, "rev-vdW-DF2": 2.35, "r²SCAN+rVV10 with spin–orbit coupling": 2.5}, "below_the_conduction_band_eV": {"HSE06": -0.55, "screened hybrid": -0.09, "r²SCAN+rVV10": -0.47, "rev-vdW-DF2": -0.89, "r²SCAN+rVV10 with spin–orbit coupling": -0.46}}], "agreement_of_the_methods": "HSE06, r²SCAN+rVV10 and rev-vdW-DF2 agree on the sign of the formation energy from the elements, and span 0.36 eV, or 15% of the largest. HSE06, screened hybrid, r²SCAN+rVV10 and rev-vdW-DF2 agree on its charge at mid-gap. From the vacuum, the 4 functionals' (+1/0) levels span 0.32 eV, or 14% of HSE06's gap. From the vacuum, the 4 functionals' (0/-1) levels span 0.11 eV, or 5% of HSE06's gap. From the vacuum, the 4 functionals' (-1/-2) levels span 0.19 eV, or 8% of HSE06's gap.", "states": [{"charge": 1, "method": "HSE06", "net_spin_μB": 0, "structure": "One Pt lies 0.30 Å outwards and 0.30 Å sideways from a site of In, with 3 Se at 2.39 Å and 1 In at 2.71 Å.", "Bader_charges_e": ["Pt -0.16"], "one_electron_levels_in_the_gap_eV": {"HSE06": ["0.74: empty, 52% on Se, 36% on Pt, 12% on In", "1.61: empty, 48% on Se, 30% on In, 22% on Pt"], "r²SCAN+rVV10 with spin–orbit coupling": ["0.34 (×2): empty", "1.25 (×2): empty"]}, "charge_correction_eV": 0.68, "nearest_atoms": ["Pt 0.00 0.00 1.72", "Se -0.01 2.30 2.38", "In 0.00 0.28 -0.97", "Se 2.19 -0.68 2.37", "Se -2.20 -0.68 2.37", "In 2.04 -3.22 1.38", "In -2.05 -3.22 1.38", "In 2.14 3.71 1.37", "In -2.15 3.71 1.37"]}, {"charge": 0, "method": "HSE06", "net_spin_μB": 1, "structure": "One Pt lies 0.27 Å outwards and 0.29 Å sideways from a site of In, with 3 Se at 2.41 (×2) and 2.52 Å and 1 In at 2.64 Å.", "largest_moments_μB": ["Pt 0.48", "Se 0.24", "Se 0.06", "Se 0.06"], "Bader_charges_e": ["Pt -0.22"], "one_electron_levels_in_the_gap_eV": {"HSE06": ["0.05 (×2): up, filled, 64% on Se, 33% on In", "0.14: up, filled, 60% on Se, 28% on Pt, 12% on In", "1.89: up, empty, 47% on Se, 29% on In, 24% on Pt", "0.06 (×2): down, filled, 62% on Se, 32% on In", "1.57: down, empty, 44% on Se, 42% on Pt, 14% on In", "1.97: down, empty, 47% on Se, 30% on In, 24% on Pt"], "r²SCAN+rVV10 with spin–orbit coupling": ["0.04 (×2): filled", "0.17: filled", "0.20: filled", "0.30: filled", "1.12: empty", "1.51: empty", "1.57: empty"]}, "nearest_atoms": ["Pt 0.00 0.00 1.74", "In 0.00 0.22 -0.89", "Se 0.00 2.40 2.50", "Se 2.19 -0.76 2.41", "Se -2.19 -0.77 2.41", "In 2.05 -3.21 1.41", "In -2.05 -3.21 1.41", "In -2.06 3.72 1.47", "In 2.06 3.72 1.47"]}, {"charge": -1, "method": "HSE06", "net_spin_μB": 0, "structure": "One Pt lies 0.24 Å outwards and 0.47 Å sideways from a site of In, with 3 Se at 2.38 (×2) and 2.91 Å and 1 In at 2.57 Å. The sheet bends by 0.2 Å across the cell.", "Bader_charges_e": ["Pt -0.35"], "one_electron_levels_in_the_gap_eV": {"HSE06": ["0.02: filled, 64% on Se, 35% on In", "0.13: filled, 51% on Se, 27% on Pt, 22% on In", "0.20: filled, 63% on Se, 35% on In", "0.33: filled, 52% on Se, 25% on In, 23% on Pt", "0.85: filled, 55% on Se, 33% on Pt, 11% on In"], "r²SCAN+rVV10 with spin–orbit coupling": ["0.03 (×2): filled", "0.20 (×2): filled", "0.24 (×2): filled", "0.57 (×2): filled", "1.09 (×2): filled", "1.92 (×2): empty"]}, "charge_correction_eV": 0.67, "nearest_atoms": ["Pt 0.00 0.00 1.74", "In 0.00 0.25 -0.81", "Se 2.20 -0.61 2.43", "Se -2.20 -0.61 2.43", "Se 0.00 2.71 2.79", "In -2.01 -2.99 1.39", "In 2.01 -2.99 1.39", "In -1.96 3.90 1.63", "In 1.96 3.90 1.63"], "next_states_found": [{"higher_by_eV": {"HSE06": 0.31}, "net_spin_μB": 2, "structure": "One Pt lies 0.17 Å outwards and 0.21 Å sideways from a site of In, with 3 Se at 2.50 (×2) and 2.53 Å and 1 In at 2.63 Å."}]}, {"charge": -2, "method": "HSE06", "net_spin_μB": 1, "structure": "One Pt lies 0.14 Å outwards and 0.52 Å sideways from a site of In, with 3 Se at 2.51, 2.54 and 2.73 Å and 2 In at 2.60 and 2.76 Å. Of the host's atoms, these have drawn apart: In–Se from 2.65 to 3.15 Å.", "largest_moments_μB": ["Pt 0.42", "Se 0.17", "In 0.12", "Se 0.06", "Se 0.05"], "Bader_charges_e": ["Pt -0.45"], "one_electron_levels_in_the_gap_eV": {"HSE06": ["0.05 (×2): up, filled, 62% on Se, 34% on In", "0.11: up, filled, 62% on Se, 34% on In", "0.23 (×2): up, filled, 64% on Se, 34% on In", "0.56: up, filled, 50% on Se, 34% on Pt, 15% on In", "0.83: up, filled, 58% on Se, 24% on Pt, 19% on In", "1.30: up, filled, 50% on Se, 25% on In, 25% on Pt", "0.07 (×2): down, filled, 62% on Se, 34% on In", "0.14: down, filled, 60% on Se, 33% on In, 7% on Pt", "0.25 (×2): down, filled, 63% on Se, 33% on In", "0.71: down, filled, 50% on Se, 33% on Pt, 17% on In", "0.92: down, filled, 55% on Se, 24% on Pt, 20% on In"], "r²SCAN+rVV10 with spin–orbit coupling": ["0.06 (×2): filled", "0.11 (×2): filled", "0.16 (×2): filled", "0.25 (×2): filled", "0.31 (×2): filled", "0.73: filled", "0.82: filled", "0.96: filled", "1.06: filled", "1.27: filled", "1.87: empty"]}, "charge_correction_eV": 2.71, "nearest_atoms": ["Pt 0.00 0.00 1.62", "In 0.28 0.29 -0.95", "Se 0.25 2.54 2.60", "Se 2.24 -0.71 2.48", "Se -1.98 -0.63 3.07", "In -1.22 -2.46 1.35", "In -3.72 0.44 1.51", "In 2.39 -3.06 1.39", "In 2.21 3.82 1.48", "In -1.68 3.85 1.50", "In 4.29 0.42 1.36"]}], "lowest_neutral_shapes_of_the_search": [{"method": "r²SCAN+rVV10, roughly, in the small cell", "above_the_lowest_eV": 0.0, "net_spin_μB": 1, "structure": "One Pt lies 0.27 Å outwards and 0.34 Å sideways from a site of In, with 3 Se at 2.40 (×2) and 2.54 Å and 1 In at 2.61 Å."}, {"method": "r²SCAN+rVV10, roughly, in the small cell", "above_the_lowest_eV": 0.58, "net_spin_μB": 1, "structure": "One Se lies 1.29 Å inwards and 0.43 Å sideways from a site of Se, with 1 Pt at 2.60 Å and 3 In at 2.68 and 2.71 (×2) Å. One Pt lies 0.52 Å inwards and 0.47 Å sideways from a site of In, with 1 In at 2.57 Å and 4 Se at 2.57 and 2.59 (×3) Å. Around a taken site of In, Se–Se has closed from 4.01 to 3.38 Å. Those two sites are 4.67 Å apart."}], "run_times": ["r²SCAN+rVV10 single point in our DFT code (36 atoms): 12 s on 4 vCPUs (AMD EPYC).", "r²SCAN+rVV10 rough relaxations of the search, up to eight in turn, in our DFT code, 24 runs (36 atoms): 36 to 1,832 s each on 4 vCPUs (AMD EPYC 9755).", "relaxations with a learned potential, and not DFT (36 atoms): 4 s on one shared H100.", "r²SCAN+rVV10 single point in our DFT code, 4 runs (144 atoms): 93 to 235 s each on 16 vCPUs (AMD EPYC, AMD EPYC 9755).", "r²SCAN+rVV10 relaxation in our DFT code, in which at least one calculation stopped for want of memory, 11 runs (144 atoms): 270 to 757 s each on 16 vCPUs (AMD EPYC 9755).", "r²SCAN+rVV10 relaxation in our DFT code, 11 runs (144 atoms): 23 to 36 s each on one H100.", "r²SCAN+rVV10 relaxation in our DFT code, 4 runs (144 atoms): 432 to 553 s each on 16 vCPUs (AMD EPYC 9755).", "HSE06 single point in our DFT code (144 atoms): 15 s on one H200.", "HSE06 relaxation in our DFT code, 12 runs (144 atoms): 17 to 59 s each on one H100.", "HSE06 search for a lower electronic state in our DFT code, 4 runs (144 atoms): 58 to 101 s each on one H100.", "r²SCAN+rVV10 search for a lower electronic state in our DFT code, in which at least one calculation stopped for want of memory, 5 runs (144 atoms): 224 to 1,091 s each on 16 vCPUs (AMD EPYC 9755).", "r²SCAN+rVV10 search for a lower electronic state in our DFT code, 5 runs (144 atoms): 23 to 48 s each on one H100.", "screened hybrid single point in our DFT code (144 atoms): 60 s on one H200.", "screened hybrid single point with a search for a lower electronic state in our DFT code, 4 runs (144 atoms): 167 to 338 s each on one H100.", "rev-vdW-DF2 single point in our DFT code (144 atoms): 48 s on 16 vCPUs (AMD EPYC).", "rev-vdW-DF2 relaxation with a search for a lower electronic state in our DFT code, 4 runs (144 atoms): 317 to 931 s each on 16 vCPUs (AMD EPYC 9755).", "r²SCAN+rVV10 spin–orbit single point in our DFT code (144 atoms): 19 s on one H200.", "r²SCAN+rVV10 spin–orbit single point with a search for a lower electronic state in our DFT code, 4 runs (144 atoms): 44 to 76 s each on one H100.", "r²SCAN+rVV10 single point in our DFT code, in which at least one calculation stopped for want of memory, 2 runs (144 atoms): 295 to 308 s each on 16 vCPUs (AMD EPYC 9755).", "r²SCAN+rVV10 single point in our DFT code, 2 runs (144 atoms): 15 to 17 s each on one H100."]}